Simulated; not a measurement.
{"formula": "Sn2P2S6", "space_group": "R-3", "property": "Seebeck coefficient against doping and temperature", "of": {"carriers": "electrons"}, "method": {"name": "Boltzmann equation at a constant relaxation time, on HSE06's bands with spin–orbit coupling, as our own script fitted them to its levels and r²SCAN's", "program": "The DFT code and BoltzTraP2 26.3.1", "known_error": "In our only tests with gaps over 1 eV in r²SCAN, on three oxides and TiCoSb, whose gaps reach 2.2 eV, it fell short of all 14 measured coefficients, typically by a third."}, "notes": ["BoltzTraP2 interpolated the bands from 414 k-points that symmetry leaves distinct, and misses further points near the edges by about 3 meV.", "Each mass is that of one parabolic band with as many electrons and the same conductivity or Seebeck coefficient.", "While one sign of carrier conducts, the coefficient depends on how the relaxation time changes with energy, and not on its length. The second set of values has scattering in proportion to the density of states, which in doped crystals missed measurements by more, nearly always falling short, and sometimes had the wrong sign.", "The highest power factor is sought among the dopings of 10¹⁷ to 10²¹ per cm³ that give the coefficient the carriers' own sign, and leave the Fermi level within 0.5 eV of the gap.", "Doping only moves the Fermi level in the static crystal's bands, which is crude at 10²¹ per cm³. Phonon drag and polarons are left out, and whether the crystal can be so doped or so heated isn't calculated.", "The remaining notes are on the crystal's structure and ground state.", "The gap in r²SCAN+rVV10 is typically 20 to 30% too narrow, by our tests."], "caution": "Some of these results are doubtful; see the notes after them.", "structure": {"cell": {"a": 6.586, "c": 19.21}, "sites": [["Sn", "6c", 0, 0, 0.1885], ["P", "6c", 0, 0, 0.4425], ["S", "18f", 0.0746, 0.3271, 0.5866]], "relaxed_in": "r²SCAN+rVV10", "starting_structure": "a calculated one from the Materials Project"}, "values": {"net_doping_per_cm3": [1e+18, 1e+19, 1e+20, 1e+21], "seebeck_coefficient_microvolt_per_K": {"300 K": [-635, -436, -239, -64], "600 K": [-698, -499, -301, -110], "900 K": [-730, -532, -333, -134]}, "seebeck_coefficient_with_scattering_by_density_of_states_microvolt_per_K": {"300 K": [-630, -431, -234, -59], "600 K": [-690, -492, -294, -100], "900 K": [-719, -520, -322, -120]}, "seebeck_coefficient_by_axis_microvolt_per_K": {"a": {"300 K": [-635, -436, -238, -64], "600 K": [-697, -499, -301, -109], "900 K": [-730, -531, -333, -134]}, "c": {"300 K": [-645, -447, -253, -113], "600 K": [-754, -555, -359, -166], "900 K": [-792, -594, -395, -188]}}, "conductivity_over_relaxation_time_1e18_per_ohm_m_s": {"300 K": [0.031, 0.31, 3.1, 31], "600 K": [0.031, 0.31, 3.1, 31], "900 K": [0.03, 0.3, 3.0, 29]}, "conductivity_over_relaxation_time_by_axis_1e18_per_ohm_m_s": {"a": {"300 K": [0.046, 0.46, 4.6, 46], "600 K": [0.045, 0.45, 4.5, 45], "900 K": [0.045, 0.45, 4.5, 44]}, "c": {"300 K": [0.00051, 0.0051, 0.051, 0.75], "600 K": [0.00067, 0.0067, 0.069, 0.99], "900 K": [0.00088, 0.0088, 0.09, 1.1]}}, "fermi_level_above_the_conduction_band_bottom_eV": {"300 K": [-0.14, -0.08, -0.01, 0.12], "600 K": [-0.31, -0.19, -0.07, 0.11], "900 K": [-0.5, -0.32, -0.14, 0.09]}, "conductivity_mass_in_electron_masses": {"300 K": [0.92, 0.92, 0.92, 0.92], "600 K": [0.92, 0.92, 0.92, 0.92], "900 K": [0.94, 0.94, 0.94, 0.96]}, "seebeck_mass_in_electron_masses": {"300 K": [3.0, 3.0, 2.9, 2.2], "600 K": [2.4, 2.4, 2.4, 2.0], "900 K": [2.1, 2.1, 2.1, 1.7]}, "highest_power_factor_over_relaxation_time_1e10_W_per_m_K2_s": {"300 K": 20, "600 K": 42, "900 K": 57}, "doping_at_that_power_factor_per_cm3": {"300 K": 2e+20, "600 K": 5e+20, "900 K": 6e+20}, "seebeck_coefficient_at_that_power_factor_microvolt_per_K": {"300 K": -164, "600 K": -165, "900 K": -174}, "gap_of_these_bands_eV": 2.07}, "ground_state": {"method": "r²SCAN+rVV10", "program": "dft", "energy_above_hull_meV_per_atom": 65, "magnetic_order": "none"}, "notes_on_the_results": {"notes": ["The bands are r²SCAN's, corrected by a fit to HSE06's own levels at 43 k-points. Near the edges the fit misses a point that is left out of it by about 1 meV, on average.", "The bands have a gap of 2.07 eV, against a gap of 1.68 eV in r²SCAN with spin–orbit coupling.", "Within 0.3 eV of their bottom, the conduction bands have minima at a point near k = (0.65, −0.32, 0.39) (2 valleys) and at the zone-boundary point k = (0, 0, 1.5) (one valley, 0.10 eV higher). Here k is in the reciprocal axes of the conventional cell. Valleys with a barrier of under 15 meV between them count as one.", "The values without an axis are for grains of all orientations side by side. It can conduct under 5% as well along c as it does at best, so the coefficient there is of little use.", "The remaining notes are on the crystal's structure and ground state.", "The crystal lies 65 meV per atom above another structure of this formula, a measured one (COD 7222638) in space group Pc."]}, "run_times": {"this_property": ["r²SCAN single point, 2 runs (10 atoms): 6 s (50 k-points) and 7 s (196 k-points) on 4 vCPUs (Intel Xeon 6975P-C).", "r²SCAN single point with band energies, 2 runs (10 atoms, 50 k-points): 6 s (bands at 40 k-points) and 11 s (bands at 65 k-points) on 4 vCPUs (Intel Xeon 6975P-C).", "r²SCAN single point with band energies (10 atoms, 50 k-points, bands at 30 k-points): 3 s on one H100 GPU.", "r²SCAN+SOC single point with band energies, 7 runs (10 atoms, 50 k-points): from 6 s (bands at 5 k-points) to 38 s (bands at 165 k-points) on 16 vCPUs (Intel Xeon), summing to 2.5 min.", "Gaussian-process model of a hybrid's correction to the bands, 3 runs: 2 s each on 4 vCPUs (AMD EPYC), summing to 6 s.", "HSE06+SOC single point with band energies, 2 runs (10 atoms, 25 k-points, light settings): 1.9 min (bands at 17 k-points) and 3.4 min (bands at 21 k-points) on 16 vCPUs (Intel Xeon).", "BoltzTraP2, band interpolation and Boltzmann transport (10 atoms, 5 bands, 414 irreducible k-points): 6 s on 4 vCPUs (AMD EPYC).", "BoltzTraP2, band interpolation and search for valleys (10 atoms, 5 bands, 414 irreducible k-points): 4 s on 4 vCPUs (AMD EPYC).", "Together these used 2.1 vCPU-hours and 3 s of an H100."]}}